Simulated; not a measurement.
{"formula": "VNi3Ir", "space_group": "Cm", "property": "magnetocrystalline anisotropy and orbital moments", "method": {"name": "r²SCAN with spin–orbit coupling, in the projected form, by second variation, summed by tetrahedra, without the spins' canting", "program": "dft", "known_error": "On 20 ferromagnetic metals in our tests, given their measured structures and orders, it had the measured easy direction for 16 and the anisotropy constant within a factor of two for 10, but another order can reverse its sign. r²SCAN has no unique form for spins that can tilt. On 60 random magnets with small cells, in the DFT code but with smearing, older PAW data and coarser k-meshes, the spin–orbit part in its multicollinear form, which we trust less, differed from the projected form's by a median of 21%, and had the other sign for 6."}, "notes": ["The anisotropy field is 2K/M, the magnetic hardness is √(K/μ₀M²), and the bound on the energy product is for a coercivity as large as that field.", "With so heavy an element, second variation can be a third off a self-consistent result.", "The anisotropy is for 0 K, and includes the dipolar energy. We haven't tested the orbital moments against measurements.", "An element's sites are numbered as they come in the structure.", "The remaining notes are on the crystal's structure and ground state.", "r²SCAN can give a metal moments that are too large, or that the real one lacks, and can choose the wrong order."], "values": {"anisotropy_constant_MJ_per_m3": 1.64, "anisotropy_energy_meV_per_magnetic_atom": 0.2, "easy_axis": "[103]", "hard_axis": "[1 0 0.46]", "direction_is_clear_of_the_k_point_error": true, "anisotropy_field_T": 13, "magnetic_hardness_parameter": 4.57, "bound_on_the_energy_product_kJ_per_m3": 20, "spin_magnetisation_T": 0.31, "orbital_moments_μB": {"spins along [103]": {"V": -0.015, "Ni1": 0.047, "Ni2": 0.025, "Ni3": 0.034, "Ir": 0.043}, "spins along b": {"V": -0.006, "Ni1": 0.038, "Ni2": 0.026, "Ni3": 0.026, "Ir": 0.043}}}, "structure": {"cell": {"a": 8.013, "b": 3.59, "c": 5.657, "beta": 133.85}, "sites": [["V", "2a", 0, 0, 0], ["Ni", "2a", 0.1911, 0, 0.5831], ["Ni", "2a", 0.4017, 0, 0.208], ["Ni", "2a", 0.7966, 0, 0.4], ["Ir", "2a", 0.5979, 0, 0.8036]], "relaxed_in": "r²SCAN", "starting_structure": "a calculated one from the Alexandria database"}, "ground_state": {"method": "r²SCAN", "program": "dft", "energy_above_hull_meV_per_atom": 56, "magnetic_order": "ferromagnetic"}, "notes_on_the_results": {"notes": ["Spin–orbit coupling is added to the collinear state by second variation. In r²SCAN the spin moments within atomic spheres are V −0.09, Ni1 0.55, Ni2 0.52, Ni3 0.48, Ir 0.23 μB.", "The easiest direction is [103]. Spins along b cost 0.200 meV per magnetic atom more, and along [1 0 0.46], the hardest, 0.657. The barrier between the first two is K = 1.64 MJ/m³, to within about 0.09 from the k-points and how they are summed.", "In meV per magnetic atom, the energy along b less that along [103] is made of +0.207 from spin–orbit coupling in second variation with smearing, −0.006 from removing the smearing and −0.001 from the dipolar fields between the atoms (without a sample's shape). Half the change in each element's spin–orbit energy is V −0.002, Ni +0.003, Ir +0.176. That splits what two elements cause together equally between them, and would add up to the first part if second order were exact.", "Orbital moments are means over a site's atoms, projected on orthogonalised (Löwdin) atomic orbitals, in second variation, and positive where parallel to the atom's spin.", "The dipolar part is summed over the spin density of the run without spin–orbit coupling. It leaves out each atom's field on itself, taking an atom to be all the points that lie nearest to it.", "In its projected form, r²SCAN sees the spin density only along the direction that is being tested, so a tilt of the spins away from that direction has no exchange field. Symmetry lets the spins cant when they lie along some of these directions. The projected form leaves out the energy of that canting, which can exceed the whole anisotropy, and reverse its sign.", "The finest k-mesh has 23,328 points. The directions' energies are summed on it by tetrahedra, which have no smearing but converge more slowly with the k-mesh. The density, the spin and orbital moments and the elements' shares have a Gaussian smearing of 0.1 eV. The PAW data and the cutoff, of 627 eV, are the defaults of the DFT code."]}, "run_times": {"this_property": ["r²SCAN single point (5 atoms, 864 k-points, spin-polarised): 31 s on 8 vCPUs (Intel Xeon).", "NumPy and SciPy, dipolar sum over the spin density: 2 s on 8 vCPUs (Intel Xeon).", "r²SCAN single point with force-theorem magnetic anisotropy, continued from the converged state, 2 runs (5 atoms, 864 k-points, spin-polarised): 5.7 min (6,912-point k-mesh for the non-self-consistent bands) and 26 min (23,328-point k-mesh for the non-self-consistent bands) on 8 vCPUs (Intel Xeon).", "Together these used 4.4 vCPU-hours."]}}